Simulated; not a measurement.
{"formula": "Tl2Au4S3", "space_group": "Pmmn", "property": "large polarons", "method": {"name": "r²SCAN, by Fröhlich's model and Feynman's solution of it, from the band masses, the Born charges and the vibrations at Γ", "program": "dft", "known_error": "In our tests on six simple semiconductors and halides, the electrons' coupling lay within 20% of the value that follows from measurements in five (listed by Devreese, arXiv:cond-mat/0004497) and was half of it in CuCl (whose measured phonon we took from memory), and holes, edges of d or f bands and compounds of Pb, Bi or Po weren't tested."}, "notes": ["Spin–orbit coupling is left out. Where an edge is made of the levels of Tl or Au, other than s levels, it can change that carrier's mass severalfold, and the other values change with the mass.", "Masses are in electron masses, at the polar phonons' energy from each band edge, and α is the Fröhlich coupling. The model leaves out short-range forces, which can trap a carrier whatever its α.", "The remaining notes are on the crystal's structure and ground state.", "The gap in r²SCAN is typically 20 to 30% too narrow, by our tests.", "With spin–orbit coupling a gap in r²SCAN is usually too narrow, so it needn't be nearer the real one than the gap without."], "caution": "Some of these results are doubtful; see the notes after them.", "values": {"electron_frohlich_coupling": null, "electron_polaron_binding_meV": null, "electron_polaron_mass_m_e": null, "hole_frohlich_coupling": null, "hole_polaron_binding_meV": null, "hole_polaron_mass_m_e": null, "mean_longitudinal_polar_phonon_meV": null}, "structure": {"origin_choice": 2, "cell": {"a": 7.574, "b": 12.181, "c": 4.804}, "sites": [["Tl", "4f", 0.5257, 0.25, 0.2615], ["Au", "4c", 0, 0, 0], ["Au", "4e", 0.25, 0.0918, 0.5551], ["S", "2a", 0.25, 0.25, 0.8245], ["S", "4e", 0.25, 0.5568, 0.2487]], "relaxed_in": "r²SCAN", "starting_structure": "a measured one from the Crystallography Open Database"}, "ground_state": {"method": "r²SCAN", "program": "dft", "energy_above_hull_meV_per_atom": 0, "magnetic_order": "none"}, "notes_on_the_results": {"notes": ["A polar vibration is so soft that the coupling depends on small errors in the forces. The lowest polar one lies at 15 cm⁻¹, and its kinetic energy is 76% Tl and 18% Au. Adding (2.5 meV)² to the square of each vibration's energy changes the coupling by more than our limit of 8%.", "ε∞ is 9.66 and ε₀ is 19.5, and 1/ε∞ − 1/ε₀, as a mean over directions, is 0.0519. The longitudinal polar modes that screen most lie between 2 and 36 meV. One mean stands for them only roughly. Of all this, only ε∞ counts as a value.", "Electrons, at Γ: the conductivity mass is 0.32, and α uses ⟨√m⟩² = 0.33. Summed over the polar modes, α is 1.41, and with a mean phonon of 7 meV the length √(ħ/2mω) is 39.6 Å. The polaron is bound by 10.4 meV, and its mass is 0.42. With the band's anisotropy, the coupling is taken to add to the polaron's mass as α = 1.55 would in a round band. None of these numbers for the electrons counts as a value, since they rest on that soft vibration.", "Holes, at Γ: the conductivity mass is 0.33, and α uses ⟨√m⟩² = 0.38. Summed over the polar modes, α is 1.55, and with a mean phonon of 7 meV the length √(ħ/2mω) is 37.7 Å. The polaron is bound by 11.1 meV, and its mass is 0.46. With the band's anisotropy, the coupling is taken to add to the polaron's mass as α = 1.76 would in a round band. By direction and band, the masses run from about 0.17 to 0.73 or more, so one mass stands for them only roughly. None of these numbers for the holes counts as a value, since they rest on that soft vibration.", "The lowest vibration at Γ, at 15 cm⁻¹, is too near zero to tell whether the crystal would distort.", "With so narrow a calculated gap, ε∞ and a light band's mass can be far off, and the polarons' values with them.", "The remaining notes are on the crystal's structure and ground state.", "Its volume ends 6% larger than in the measured structure from which it began, which is beyond the usual error."]}, "run_times": {"this_property": ["r²SCAN DFPT Γ-point phonons, permittivity and Born charges with their ground state (18 atoms, 60 k-points, further k-points of its own for the field's response): 3.6 min on 16 vCPUs (Intel Xeon).", "r²SCAN DFPT Γ-point phonons with their ground state (18 atoms, 210 k-points): 2.5 min on 16 vCPUs (AMD EPYC).", "r²SCAN single point with band energies (18 atoms, 24 k-points, bands at 56 k-points): 24 s on 16 vCPUs (Intel Xeon).", "Together these used 1.7 vCPU-hours."]}}